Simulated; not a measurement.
{"formula": "Y5Cu2Bi", "space_group": "I4/mcm", "property": "relaxed structure and formation energy", "method": {"name": "r²SCAN", "program": "our DFT code", "known_error": "On alloys and other crystals with few anions or none in our tests, it missed measured formation enthalpies by 0.05 eV per atom and volumes by 1.5% on average. Its competing phases and elements may have used any of our builds. Put on one zero, their energies agreed within 0.13 meV per atom in nine of ten, but about one magnetic run in fifty ended in another state."}, "notes": ["A learned potential took the relaxation's first steps, and DFT finished it. No distortion of lower symmetry was looked for, except any that an order of spins or orbitals brings, so the crystal may be unstable against one.", "The values with spin–orbit coupling rest on a further run, with no atom moved. All the others leave it out. In our tests on six compounds, our DFT code and VASP differed by 0.01 eV per atom on average in the coupling's effect on the formation energy.", "The hull is built from a list of measured and predicted phases of these elements, in the same method. Most of those were relaxed by a learned potential and then loosely by DFT, which in a few left the potential's cell as it was.", "In our tests the cohesive energies of 22 transition metals missed by 0.4 eV per atom on average, and a compound carries its elements' errors in proportion.", "Without spin–orbit coupling, which lowers free atoms of Tl, Pb, Bi and Po, the cohesive energy is too high.", "The states at the Fermi level are averaged over about 0.1 eV.", "A label such as Y1 counts that element's sites, in the structure's order.", "The formation energy is relative to hcp Y (ferromagnetic in r²SCAN, unlike the real metal; the moments lower that metal by about 40 meV per Y atom), fcc Cu and rhombohedral Bi.", "Our list of phases has no other structure of this formula, so none was compared."], "values": {"formation_energy_eV_per_atom": -0.411, "energy_above_hull_meV_per_atom": 2, "cohesive_energy_eV_per_atom": 4.25, "band_gap_eV": 0.0, "states_at_fermi_level_per_eV_per_atom": 0.95, "unenhanced_sommerfeld_coefficient_mJ_per_K2_per_mol_of_atoms": 2.24, "density_g_per_cm3": 6.26, "volume_Å3_per_atom": 25.87, "magnetic_order": "none", "formation_energy_with_spin_orbit_eV_per_atom": -0.4, "band_gap_with_spin_orbit_eV": 0.0, "states_at_fermi_level_with_spin_orbit_per_eV_per_atom": 0.95, "dimensions_of_bonding": 3, "is_polar": false, "nearest_neighbours_Å": {"Y–Cu": 2.91, "Y–Bi": 3.26}, "neighbours": {"Y1": "4 Cu at 3.12 Å, 2 Bi at 3.26 Å and 8 Y at 3.52 Å", "Y2": "3 Cu (2 at 2.91 and 1 at 3.02 Å), 2 Bi at 3.35 Å and 5 Y (1 at 3.47, 2 at 3.52 and 2 at 3.62 Å)", "Cu": "8 Y (4 at 2.91, 2 at 3.02 and 2 at 3.12 Å) and 1 Cu at 2.97 Å", "Bi": "10 Y (2 at 3.26 and 8 at 3.35 Å)"}, "lowest_mixture_of_other_formulas": [{"formula": "Y5CuBi2", "space_group": "Pnma", "share_of_atoms": 0.5, "formation_energy_eV_per_atom": -0.645, "structure_is_by_analogy": true}, {"formula": "YCu", "space_group": "Pnma", "share_of_atoms": 0.375, "formation_energy_eV_per_atom": -0.242, "structure_is_from": "the Materials Project"}, {"formula": "Y", "share_of_atoms": 0.125}], "energy_above_that_mixture_meV_per_atom": 2}, "structure": {"cell": {"a": 7.967, "c": 13.043}, "sites": [["Y", "4c", 0, 0, 0], ["Y", "16l", 0.154, 0.654, 0.1388], ["Cu", "8h", 0.3684, 0.8684, 0], ["Bi", "4a", 0, 0, 0.25]], "relaxed_in": "r²SCAN", "before_relaxation": {"source": "a calculated one from the Alexandria database", "space_group": "I4/mcm", "cell": {"a": 7.992, "c": 13.091}, "sites": [["Y", "4c", 0, 0, 0], ["Y", "16l", 0.1537, 0.6537, 0.1398], ["Cu", "8h", 0.3678, 0.8678, 0], ["Bi", "4a", 0, 0, 0.25]]}}, "notes_on_the_results": {"notes": ["The relaxed crystal is itself among the listed phases, one from Alexandria.", "No lower state came from starting with parallel or opposed spins."]}, "run_times": {"relaxation_and_ground_state": ["The learned potential PET-MAD, first guess at the structure, which DFT may not use (16 atoms): 12 s on 4 vCPUs (Intel Xeon).", "Our DFT code, r²SCAN single point, 11 runs: from 15 s (16 atoms, 75 k-points, light settings) to 4.8 min (32 atoms, 64 k-points, spin-polarised, light settings) on 4 vCPUs, summing to 12 min.", "Our DFT code, r²SCAN relaxation (16 atoms, 5×5×5 k-mesh, 5 steps): 21 s on 4 vCPUs (AMD EPYC 9R45).", "Our DFT code, r²SCAN single point with band energies (16 atoms, 5×5×5 k-mesh, bands at 70 k-points): 37 s on 4 vCPUs (AMD EPYC 9R45).", "Our DFT code, r²SCAN single point with density of states (16 atoms, 75 k-points, 600-point k-mesh for the density of states): 73 s on 4 vCPUs (Intel Xeon Platinum 8375C).", "Our DFT code, r²SCAN+SOC single point with density of states (16 atoms, 75 k-points, 600-point k-mesh for the density of states): 5 s on one H100 GPU.", "Together these used 58 vCPU-minutes and 5 s of an H100."]}}